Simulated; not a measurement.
{"series": "RuCl2(CO)* → RuCl(CO)* + Cl*, on the clean faces of conductors", "what_changes": "the face", "about": "These values are gathered from the members' own records, and the series may have further members that aren't given here. A pair of members is compared in the methods that have both. The methods disagree on it if two put it in opposite orders, each by more than any stated margin, and it's otherwise too close to tell if one is within that margin. Signs are counted likewise. A percentage is null where the mean size is within the margin. Agreement between methods doesn't show that they're right.", "quantities": [{"quantity": "the reaction's energy, in eV", "methods_and_checks": ["Plane-wave PAW DFT. rev-vdW-DF2 made the structures and vibrations, from starts that learned potentials proposed, and r²SCAN+rVV10, optB88-vdW and RPBE are single points on those structures. optB88-vdW is close kin to rev-vdW-DF2, so their agreement shows little, and RPBE has no dispersion, so it binds large fragments too weakly. A star marks what is adsorbed. Each fragment is alone in its cell on a clean face, where a film that grows is crowded and rough. Energies are electronic, with no zero-point energy unless they say so. Against 9 binding energies of H, O and small molecules on Ru, Rh and Ir, derived from measurements, the mean absolute error was 0.33 eV (29% of the mean size) in rev-vdW-DF2, 0.49 (43%) in r²SCAN+rVV10, 0.33 (29%) in optB88-vdW and 0.29 (25%) in RPBE. In rev-vdW-DF2, all of them were too strong. RPBE's error is mostly that of NH₃ and two alkanes, which it binds too weakly or not at all. In rev-vdW-DF2, 7 differences between them of over 0.2 eV (0.61 on average) were 25% off, and 100% had the right sign. So rev-vdW-DF2 missed our pass mark (0.2 eV and 25%, with differences under 50% off and 85% right in sign). Trends between faces are barely tested. No measured case had a halogen, a precursor or a large ligand, or was on Mo or a compound. In all 26 whole reactions that were checked against tabulated enthalpies (of metal halides, carbonyls and RuO₄), all four methods put the way from the gaseous precursor to the film too far uphill, by a mean 1.6 to 1.9 eV a molecule (47% to 57% of the mean size). Their spread doesn't show this error, and how it's shared among the steps is unknown."], "members": [{"member": "CsCl-type RuSi(110)", "rev-vdW-DF2": 0.14, "r²SCAN+rVV10": 0.16, "optB88-vdW": 0.13, "RPBE": 0.13}, {"member": "Ru(0001)", "rev-vdW-DF2": -0.78, "r²SCAN+rVV10": -0.83, "optB88-vdW": -0.81, "RPBE": -0.93}, {"member": "RuAl(100)", "rev-vdW-DF2": -0.17, "r²SCAN+rVV10": -0.06, "optB88-vdW": -0.17, "RPBE": -0.5}, {"member": "RuAl(110)", "rev-vdW-DF2": -0.16, "r²SCAN+rVV10": -0.16, "optB88-vdW": -0.16, "RPBE": -0.28}], "agreement": {"margin": 0.05, "all methods but RPBE": {"on_each_member's_sign": {"agree": 4, "disagree": 0}, "on_each_pair's_order": {"agree": 5, "disagree": 0, "too_close_to_tell": 1}}, "all methods": {"on_each_member's_sign": {"agree": 4, "disagree": 0}, "on_each_pair's_order": {"agree": 5, "disagree": 1}}, "r²SCAN+rVV10 against rev-vdW-DF2": {"on_each_member's_sign": {"agree": 4, "disagree": 0}, "on_each_pair's_order": {"agree": 5, "disagree": 0, "too_close_to_tell": 1}, "mean_difference": 0.02, "mean_absolute_difference_as_percent_of_the_mean_size": 14.4, "mean_absolute_difference_in_changes_between_members_as_percent_of_their_mean_size": 18.1}, "optB88-vdW against rev-vdW-DF2": {"on_each_member's_sign": {"agree": 4, "disagree": 0}, "on_each_pair's_order": {"agree": 5, "disagree": 0, "too_close_to_tell": 1}, "mean_difference": -0.01, "mean_absolute_difference_as_percent_of_the_mean_size": 3.2, "mean_absolute_difference_in_changes_between_members_as_percent_of_their_mean_size": 3.6}, "RPBE against rev-vdW-DF2": {"on_each_member's_sign": {"agree": 4, "disagree": 0}, "on_each_pair's_order": {"agree": 5, "disagree": 0, "too_close_to_tell": 1}, "mean_difference": -0.152, "mean_absolute_difference_as_percent_of_the_mean_size": 48.8, "mean_absolute_difference_in_changes_between_members_as_percent_of_their_mean_size": 35.7}}}, {"quantity": "the barrier, as the rise from the reactants to the highest of them, the top and the products, in eV", "methods_and_checks": ["Plane-wave PAW DFT. rev-vdW-DF2 made the structures and vibrations, from starts that learned potentials proposed, and r²SCAN+rVV10, optB88-vdW and RPBE are single points on those structures. optB88-vdW is close kin to rev-vdW-DF2, so their agreement shows little, and RPBE has no dispersion, so it binds large fragments too weakly. A star marks what is adsorbed. Each fragment is alone in its cell on a clean face, where a film that grows is crowded and rough. Energies are electronic, with no zero-point energy unless they say so. Against 15 barriers of small molecules on Ru, Rh, Ir and NiAl, derived from measurements (three are those of functionals that match molecular beams, one of them RPBE), the mean absolute error was 0.41 eV (46% of the mean size) in rev-vdW-DF2, 0.50 (55%) in r²SCAN+rVV10, 0.35 (39%) in optB88-vdW and 0.16 (18%) in RPBE. On average rev-vdW-DF2 put the 7 from the gas 0.56 eV (77%) too low, the 5 splittings on the surface 0.29 eV (31%) too low and the 3 recombinations 0.28 eV (22%) too high. In rev-vdW-DF2, 29 differences between them of over 0.2 eV (0.87 on average) were 58% off, and 86% had the right sign. So rev-vdW-DF2 missed our pass mark (0.2 eV and 25%, with differences under 50% off and 85% right in sign). RPBE met it. Trends between faces are barely tested. No measured case had a halogen, a precursor or a large ligand, or was on Mo or a silicide. In all 26 whole reactions that were checked against tabulated enthalpies (of metal halides, carbonyls and RuO₄), all four methods put the way from the gaseous precursor to the film too far uphill, by a mean 1.6 to 1.9 eV a molecule (47% to 57% of the mean size). Their spread doesn't show this error, and how it's shared among the steps is unknown."], "members": [{"member": "CsCl-type RuSi(110)", "note": "On a rigid slab the saddle has no imaginary mode, so its lowest one is left out of the rates.", "rev-vdW-DF2": 0.23, "r²SCAN+rVV10": 0.25, "optB88-vdW": 0.19, "RPBE": 0.28}, {"member": "Ru(0001)", "note": "The saddle's mode hardly changes the reacting Ru–Cl distance, so it's mainly another motion, such as a turn, a slide or an approach to the slab.", "rev-vdW-DF2": 0.08, "r²SCAN+rVV10": 0.0, "optB88-vdW": 0.07, "RPBE": 0.08}, {"member": "RuAl(100)", "rev-vdW-DF2": 0.14, "r²SCAN+rVV10": 0.21, "optB88-vdW": 0.13, "RPBE": 0.08}, {"member": "RuAl(110)", "rev-vdW-DF2": 0.15, "r²SCAN+rVV10": 0.1, "optB88-vdW": 0.17, "RPBE": 0.13}], "agreement": {"margin": 0.05, "all methods but RPBE": {"on_each_member's_sign": {"agree": 3, "disagree": 0, "too_close_to_tell": 1}, "on_each_pair's_order": {"agree": 3, "disagree": 0, "too_close_to_tell": 3}}, "all methods": {"on_each_member's_sign": {"agree": 3, "disagree": 0, "too_close_to_tell": 1}, "on_each_pair's_order": {"agree": 1, "disagree": 0, "too_close_to_tell": 5}}, "r²SCAN+rVV10 against rev-vdW-DF2": {"on_each_member's_sign": {"agree": 3, "disagree": 0, "too_close_to_tell": 1}, "on_each_pair's_order": {"agree": 4, "disagree": 0, "too_close_to_tell": 2}, "mean_difference": -0.01, "mean_absolute_difference_as_percent_of_the_mean_size": 36.7, "mean_absolute_difference_in_changes_between_members_as_percent_of_their_mean_size": 113.0}, "optB88-vdW against rev-vdW-DF2": {"on_each_member's_sign": {"agree": 4, "disagree": 0}, "on_each_pair's_order": {"agree": 4, "disagree": 0, "too_close_to_tell": 2}, "mean_difference": -0.01, "mean_absolute_difference_as_percent_of_the_mean_size": 13.3, "mean_absolute_difference_in_changes_between_members_as_percent_of_their_mean_size": 39.1}, "RPBE against rev-vdW-DF2": {"on_each_member's_sign": {"agree": 4, "disagree": 0}, "on_each_pair's_order": {"agree": 3, "disagree": 0, "too_close_to_tell": 3}, "mean_difference": -0.0075, "mean_absolute_difference_as_percent_of_the_mean_size": 21.7, "mean_absolute_difference_in_changes_between_members_as_percent_of_their_mean_size": 76.1}}}]}